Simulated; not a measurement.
{"formula": "CuSO4·5H2O", "space_group": "P-1", "property": "relaxed structure and ground state", "method": {"name": "r²SCAN0", "program": "dft", "in_general": "The crystal is relaxed with density functional theory in a plane-wave PAW code, using r²SCAN0, a hybrid of r²SCAN with a quarter of exact exchange, with spin. DFT starts from a learned potential's guess (PET-MAD or PET-OMat) where that lies near the starting structure, and from the starting structure too where the guess goes far. A few collinear magnetic orders are tried wherever a moment survives, and the relaxation keeps the starting symmetry unless such an order lowers it. All this is at 0 K, for perfectly ordered crystals, without zero-point energy, spin–orbit coupling, a Hubbard U or long-range dispersion forces. Here r²SCAN relaxes each crystal first and searches its magnetic orders. r²SCAN0 then relaxes it again on a coarser k-mesh, and its energy is corrected to the usual mesh by the change that r²SCAN shows between the two. In HSE06, where we tested it, that leaves an error of about 2 meV per atom in an insulator, and up to 20 in a metal. Where both functionals give a crystal no moments and a gap of over 0.15 eV, and r²SCAN shows that the coarser mesh displaces its structure, that is corrected in the same way."}, "structure": {"cell": {"a": 5.942, "b": 6.042, "c": 10.635, "alpha": 77.19, "beta": 82.38, "gamma": 72.44}, "sites": [["Cu", "1a", 0, 0, 0], ["Cu", "1g", 0, 0.5, 0.5], ["H", "2i", 0.0687, 0.1967, 0.7045], ["H", "2i", 0.1172, 0.3068, 0.0952], ["H", "2i", 0.1618, 0.6406, 0.8821], ["H", "2i", 0.2331, 0.7836, 0.5093], ["H", "2i", 0.2494, 0.605, 0.6428], ["H", "2i", 0.302, 0.9066, 0.3031], ["H", "2i", 0.3212, 0.169, 0.6287], ["H", "2i", 0.3331, 0.0995, 0.3688], ["H", "2i", 0.3394, 0.1826, 0.8741], ["H", "2i", 0.4273, 0.8998, 0.8904], ["S", "2i", 0.3757, 0.5107, 0.2153], ["O", "2i", 0.0196, 0.7372, 0.9213], ["O", "2i", 0.1497, 0.6864, 0.5721], ["O", "2i", 0.1511, 0.2103, 0.6197], ["O", "2i", 0.2078, 0.7466, 0.1845], ["O", "2i", 0.2945, 0.0366, 0.9023], ["O", "2i", 0.3248, 0.4006, 0.349], ["O", "2i", 0.3634, 0.3609, 0.1267], ["O", "2i", 0.3727, 0.9295, 0.3741], ["O", "2i", 0.3821, 0.4626, 0.7977]], "relaxed_in": "r²SCAN0", "starting_structure": "a calculated one from the Materials Project", "before_relaxation": {"space_group": "P-1", "cell": {"a": 5.971, "b": 6.057, "c": 10.837, "alpha": 77.61, "beta": 82.36, "gamma": 72.98}, "sites": [["Cu", "1a", 0, 0, 0], ["Cu", "1g", 0, 0.5, 0.5], ["H", "2i", 0.0646, 0.2029, 0.7028], ["H", "2i", 0.1204, 0.3038, 0.0991], ["H", "2i", 0.1644, 0.6391, 0.8808], ["H", "2i", 0.2358, 0.7827, 0.5094], ["H", "2i", 0.2543, 0.6005, 0.6419], ["H", "2i", 0.3062, 0.9056, 0.3048], ["H", "2i", 0.3226, 0.1673, 0.6273], ["H", "2i", 0.3368, 0.1042, 0.3695], ["H", "2i", 0.3431, 0.1832, 0.8766], ["H", "2i", 0.4307, 0.8949, 0.8927], ["S", "2i", 0.3771, 0.5081, 0.215], ["O", "2i", 0.0192, 0.7419, 0.9169], ["O", "2i", 0.1484, 0.6884, 0.5745], ["O", "2i", 0.1497, 0.2063, 0.6179], ["O", "2i", 0.2046, 0.7436, 0.1898], ["O", "2i", 0.2965, 0.0344, 0.9039], ["O", "2i", 0.3361, 0.3913, 0.3482], ["O", "2i", 0.3619, 0.3593, 0.1246], ["O", "2i", 0.3739, 0.93, 0.3772], ["O", "2i", 0.3785, 0.4588, 0.8023]]}}, "values": {"volume_Å3_per_atom": 8.43, "density_g_per_cm3": 2.34, "formation_energy_eV_per_atom": -1.174, "band_gap_eV": 6.02, "least_direct_gap_eV": 6.02, "magnetic_order": "ferromagnetic", "net_spin_moment_μB_per_formula_unit": 1.0, "largest_atomic_spin_moment_μB": 0.84}, "measured": ["Measured at an unlisted temperature: a = 5.986 Å, b = 6.141 Å, c = 10.736 Å, α = 77.33°, β = 82.27° and γ = 72.57° (Bacon and Titterton, Zeitschrift für Kristallographie, 1975; COD 9008253). The relaxed volume is 3.4% smaller. In the measured cell, the relaxed fractional coordinates put every atom within 0.07 Å of its measured place."], "notes_on_the_results": {"notes": ["Relaxed CuSO₄·5H₂O: space group P-1, 42 atoms in the primitive cell, 8.43 Å³ per atom, 2.34 g/cm³", "Neighbours: Cu1 and Cu2 have 6 O (4 at 1.92 to 1.96 and 2 at 2.36 to 2.43 Å) [CuO₆ octahedron, uneven bonds]. H1, H4, H5, H6, H8 and H9 have 1 O at 0.96 to 0.98 Å, and face 1 O at 1.76 to 1.97 Å (O–H···O 152 to 169°). H2, H3, H7 and H10 have 1 O at 0.97 to 0.98 Å, and face 1 O at 1.68 to 1.73 Å (O–H···O 171 to 176°). S has 4 O (1 at 1.46, 2 at 1.47 and 1 at 1.48 Å). O1, O2, O3 and O5 have 2 H at 0.97 to 0.98 Å (108 to 111° apart) and 1 Cu at 1.92 to 1.96 Å. O4 and O6 have 1 S at 1.46 to 1.47 Å and 1 Cu at 2.36 to 2.43 Å (S–O–Cu 132 to 138°). O7 and O9 have 1 S at 1.47 to 1.48 Å. O8 has 2 H at 0.96 and 0.97 Å (106° apart).", "The strongest bonds, judged by their lengths, form chains and separate H₂O groups, and the shortest contact between those is H–O at 1.68 Å. That joins two of one kind of part, and not parts of different kinds. Between atoms other than H it is O–O at 2.65 Å.", "DFT ends in this structure both from the starting structure and from a learned potential's guess. Those two relaxations were in r²SCAN, from whose result r²SCAN0 went on.", "Formation energy: −1.174 eV per atom, from fcc Cu (space group Fm-3m), H₂ molecules, orthorhombic S₈ (space group Fddd) and O₂ molecules.", "Magnetism: undecided, since r²SCAN0 can't rank its best parallel and opposed orders. The results here are for the one that is ferromagnetic, with a net moment of 1.00 μB per formula unit (μ₀M = 0.066 T). The moments within atomic spheres, whose radii are about 0.4 of each atom's shortest bond and so grow with it, are Cu1 0.84, Cu2 0.83 μB. r²SCAN searched the magnetic orders from three collinear starts, and its best with opposed spins was then relaxed in r²SCAN0 too. In r²SCAN0 that lies within 0.1 meV per Cu of parallel spins, which is too little to rank them.", "r²SCAN had relaxed the crystal to 8.50 Å³ per atom.", "Band gap (r²SCAN0): 6.02 eV, direct, at the zone-boundary point k = (0, 0.5, 0.5). Both edges belong to the minority spin. The conduction bands are as low at the zone-boundary point k = (0.5, 0, 0), to within 0.01 eV. On this structure r²SCAN's gap is 1.42 eV, and its least direct gap within one spin is 1.44 eV. Here k is in the reciprocal axes of the conventional cell."]}, "run_times": {"this_calculation": ["The learned potential PET-MAD, first guess at the structure, which DFT may not use (42 atoms): 33 s on 4 vCPUs (AMD EPYC).", "r²SCAN single point, 9 runs (42 atoms): from 6 s (18 k-points, spin-polarised) to 24 s (120 k-points, spin-polarised) on 16 vCPUs, summing to 2.0 min.", "r²SCAN relaxation, 4 runs (42 atoms, spin-polarised): from 12 s (18 k-points, 6 steps) to 39 s (120 k-points, 2 steps) on 16 vCPUs, summing to 98 s.", "r²SCAN0 single point, 2 runs (42 atoms, 18 k-points, spin-polarised): 39 to 55 s each on 16 vCPUs (AMD EPYC).", "PBEsol+U single point, 4 runs (42 atoms, 8 k-points, spin-polarised): 14 s each on 4 vCPUs, summing to 56 s.", "PBEsol+U search for the lowest filling of the orbitals, 2 runs (42 atoms, 8 k-points, spin-polarised, light settings): 17 to 50 s each on 4 vCPUs (AMD EPYC).", "r²SCAN0 single point, 2 runs (42 atoms, 18 k-points, spin-polarised): 6.6 to 9.1 min each on 16 vCPUs (Intel Xeon).", "r²SCAN0 relaxation, 2 runs (42 atoms, 18 k-points, spin-polarised, 7 steps): 2.4 to 2.6 min each on 16 vCPUs (AMD EPYC).", "r²SCAN single point with band energies, 3 runs (42 atoms, 120 k-points, spin-polarised): from 22 s (bands at 15 k-points) to 33 s (bands at 135 k-points) on 16 vCPUs (AMD EPYC), summing to 81 s.", "r²SCAN0 single point with band energies (42 atoms, 24 k-points, bands at 3 k-points, spin-polarised): 2.0 min on 16 vCPUs (Intel Xeon).", "Together these used 7.9 vCPU-hours."]}}